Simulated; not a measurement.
{"formula": "Pb2YPaS6", "space_group": "R3", "property": "relaxed structure and formation energy", "method": {"name": "r²SCAN+rVV10", "program": "dft", "known_error": "On compounds of Pa to Cm in our tests, with or without rVV10, it missed over 50 measured formation enthalpies by 0.07 to 0.08 eV per atom and 147 volumes by 2.2% on average. Its competing phases and elements may have used any of our builds. Put on one zero, their energies agreed within 0.13 meV per atom in nine of ten, but about one magnetic run in fifty ended in another state."}, "notes": ["A learned potential took the relaxation's first steps, and DFT finished it. No distortion of lower symmetry was looked for, except any that an order of spins or orbitals brings, so the crystal may be unstable against one.", "The values with spin–orbit coupling rest on a further run, with no atom moved. All the others leave it out. With Pa to Cm we haven't tested the coupling's effect on the formation energy against measurement, and it can differ much between functionals and between programs.", "The hull is built from a list of measured and predicted phases of these elements, in the same method. Most of those were relaxed by a learned potential and then loosely by DFT, which in a few left the potential's cell as it was.", "In our tests the cohesive energies of 22 transition metals missed by 0.4 eV per atom on average, and a compound carries its elements' errors in proportion.", "In our tests the cohesive energies of Th to Cm missed by up to 1 eV per atom.", "Without spin–orbit coupling, which lowers free atoms of Tl, Pb, Bi and Po, the cohesive energy is too high.", "A label such as Pb1 counts that element's sites, in the structure's order.", "Our list of phases has no other structure of this formula, so none was compared.", "Few compounds of Pa have been made, so a missing competing phase is likelier than usual.", "Protactinium has no stable isotope, so this crystal is radioactive.", "Without spin–orbit coupling, the gap in r²SCAN+rVV10 of a compound of Pb, Bi or Po can be far wider than the real one, as it is in PbTe and Bi₂Te₃.", "With spin–orbit coupling a gap in r²SCAN+rVV10 is usually too narrow, so it needn't be nearer the real one than the gap without."], "structure": {"cell": {"a": 7.17, "c": 18.088}, "sites": [["Pb", "3a", 0, 0, 0], ["Pb", "3a", 0, 0, 0.4972], ["Y", "3a", 0, 0, 0.2089], ["Pa", "3a", 0, 0, 0.7064], ["S", "9b", 0.0661, 0.3417, 0.7811], ["S", "9b", 0.0675, 0.7112, 0.2821]], "relaxed_in": "r²SCAN+rVV10", "before_relaxation": {"source": "a calculated one from the Alexandria database", "space_group": "R3", "cell": {"a": 7.204, "c": 18.428}, "sites": [["Pb", "3a", 0, 0, 0], ["Pb", "3a", 0, 0, 0.4977], ["Y", "3a", 0, 0, 0.2055], ["Pa", "3a", 0, 0, 0.7032], ["S", "9b", 0.0673, 0.3406, 0.7782], ["S", "9b", 0.0701, 0.7143, 0.2799]]}}, "values": {"formation_energy_eV_per_atom": -1.468, "energy_above_hull_meV_per_atom": 28, "cohesive_energy_eV_per_atom": 5.06, "band_gap_eV": 1.83, "gap_is_direct": false, "least_direct_gap_eV": 1.88, "density_g_per_cm3": 5.73, "volume_Å3_per_atom": 26.84, "magnetic_order": "none", "formation_energy_with_spin_orbit_eV_per_atom": -1.422, "band_gap_with_spin_orbit_eV": 1.59, "least_direct_gap_with_spin_orbit_eV": 1.68, "dimensions_of_bonding": 3, "is_polar": true, "nearest_neighbours_Å": {"Pa–S": 2.63, "Y–S": 2.7, "Pb–S": 2.95}, "neighbours": {"Pb1": "6 S (3 at 2.95 and 3 at 2.99 Å)", "Pb2": "6 S (3 at 2.97 and 3 at 2.99 Å)", "Y": "6 S (3 at 2.70 and 3 at 2.75 Å) [YS₆ octahedron, angles 85 to 98°]", "Pa": "6 S (3 at 2.63 and 3 at 2.66 Å) [PaS₆ octahedron, angles 86 to 96°]", "S1": "1 Pa at 2.63 Å, 1 Y at 2.75 Å and 2 Pb at 2.97 and 2.99 Å", "S2": "1 Pa at 2.66 Å, 1 Y at 2.70 Å and 2 Pb at 2.95 and 2.99 Å"}, "shortest_distances_of_other_pairs_Å": {"Pb–Y": 3.78, "Pb–Pa": 3.78}, "lowest_mixture_of_other_formulas": [{"formula": "PbS", "space_group": "Fm-3m", "share_of_atoms": 0.4, "formation_energy_eV_per_atom": -0.671, "structure_is_from": "the Materials Project"}, {"formula": "Pa2S5", "space_group": "C2/c", "share_of_atoms": 0.35, "formation_energy_eV_per_atom": -1.776, "structure_is_from": "Alexandria"}, {"formula": "Y2S3", "space_group": "Pnma", "share_of_atoms": 0.25, "formation_energy_eV_per_atom": -2.427, "structure_is_from": "the Materials Project"}], "energy_above_that_mixture_meV_per_atom": 28}, "notes_on_the_results": {"notes": ["Through its 6 S, Pb1 shares a face with 1 Y, edges with 3 Pa, and corners with 6 Pb (Pb–S–Pb 117 to 121°) and 3 Y. Through its 6 S, Pb2 shares a face with 1 Pa, edges with 3 Y, and corners with 6 Pb (Pb–S–Pb 117 to 121°) and 3 Pa. Through its 6 S, Y shares a face with 1 Pb, edges with 3 Pb, and corners with 3 Pb and 6 Pa. Through its 6 S, Pa shares a face with 1 Pb, edges with 3 Pb, and corners with 3 Pb and 6 Y.", "The formation energy is relative to fcc Pb, hcp Y (ferromagnetic in r²SCAN+rVV10, unlike the real metal; the moments lower that metal by about 40 meV per Y atom), tetragonal Pa and orthorhombic S₈.", "The Y₂S₃ in the mixture lies 10 meV per atom below a measured form, which is in space group P2_1/m (COD 4030479).", "No moments survive from a start with parallel spins.", "The band gap is indirect, from a point near k = (0.13, 0.07, 0.07) to the zone-boundary point k = (0, 0, 1.5). The least direct gap lies at a point near k = (0.11, 0.11, 0). Here k is in the reciprocal axes of the conventional cell."]}, "run_times": {"relaxation_and_ground_state": ["The learned potential PET-MAD, first guess at the structure, which DFT may not use (10 atoms): 13 s on 4 vCPUs (AMD EPYC).", "r²SCAN+rVV10 single point, 3 runs (10 atoms): from 15 s (3×3×3 k-mesh) to 26 s (162 k-points) on 4 vCPUs (Intel Xeon), summing to 65 s.", "r²SCAN+rVV10 relaxation (10 atoms, 50 k-points, 6 steps): 7 s on 16 vCPUs (Intel Xeon).", "r²SCAN+rVV10 single point with band energies, 2 runs (10 atoms, 50 k-points): 26 s (bands at 30 k-points) and 38 s (bands at 42 k-points) on 4 vCPUs (Intel Xeon).", "r²SCAN+rVV10 single point with band energies (10 atoms, 50 k-points, bands at 50 k-points): 10 s on 16 vCPUs (Intel Xeon).", "r²SCAN+rVV10+SOC single point with band energies, 2 runs (10 atoms, 3×3×3 k-mesh): 17 s (with a search for the band edges over many further k-points) and 20 s (bands at 12 k-points) on 16 vCPUs (Intel Xeon).", "Together these used 24 vCPU-minutes."]}}